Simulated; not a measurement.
{"subject": "a clean grain boundary", "material": "W (bcc)", "boundary": "Σ11 (332)[1-10] symmetric tilt boundary", "method": "Plane-wave PAW DFT in our DFT code, at 0 K, without vibrations or spin–orbit coupling. The cell is a periodic bicrystal of 38 atoms, with two equivalent boundaries about 13 Å apart. r²SCAN relaxed its atoms (to 0.01 eV/Å, from a shaken start in place of the program's test for saddles) and its third vector, with the other two held at r²SCAN's bulk lattice. The boundary's energy is the bicrystal's excess over the perfect crystal, on the same k-points in the plane. The work of separation is the energy to part one boundary into two faces in the same repeat, so it has no plastic work and no larger reconstruction. The faces are as the cut leaves them, and may keep part of the boundary. r²SCAN relaxed the faces on a coarser mesh, and their energy is on the bicrystal's. The values in PBEsol and RPBE are single points on r²SCAN's structures, scaled evenly to each method's own bulk volume. The bicrystal's mesh has 140 k-points, a Gaussian smearing of 0.15 eV is extrapolated to none, and the smooth cutoff's middle is 450 eV in r²SCAN, 450 eV in PBEsol and 450 eV in RPBE. The search for lower electronic states was on for these energies.", "search": "Potentials only proposed the structures. 6,143 trials, many with annealing, varied the grains' slide and the boundary's number of atoms, in repeats of up to 4 coincidence cells. Most ran on the learned potential NEP89, and the learned potential PET-MAD ranked the best. The first two searches, which were independent, ended on the same energy. r²SCAN relaxed 4 candidates, and this is the lowest that ended soundly, or the simplest within 0.003 J/m² plus 0.7% of it. The cut is the weakest that the potential found among 22 flat and wavy ones.", "lab_check": "This sort missed its lab check, of clean boundaries in metals. The median of three of our higher-energy boundaries stood for a polycrystal. The energies were measured hot, and ours are at 0 K. Works of separation are unchecked.", "our_tests": "These are of samples from all our crystals. Of 62 boundaries searched again, about three times as long and from other seeds, 4 fell by 3 to 5% in energy and no other by over 1%. In 30, grains 1.7 times as thick changed the energy by 1.3% on average (at most 6.5%), and the excess volume by 0.03 Å (10% of its mean). Relaxing 13 again, with no symmetry and the program's own tolerances and test for saddles, left 12 within 0.5%, while one grain of the other transformed. On six, VASP's r²SCAN was within 3% of our DFT code's in the work of separation, and in the energy within 4%, or 0.003 J/m² for a twin of 0.02.", "geometry": {"relation": "The upper grain is the lower one turned by 180° about the boundary's normal.", "disorientation_deg": 50.5, "lower_grain's_directions": {"x": "[1-10]", "y": "[11-3]"}, "r²SCAN_lattice_constants_A": [3.169, 3.169, 3.169], "in_series": ["symmetric tilt about [1-10], at 129.5° (the tilt angle, which is 0° on (001))", "the misorientation of the (113) twin, on other planes through [1-10], at 90.0° (the plane's inclination to (113))"]}, "boundary_energy_J_m2": {"r²SCAN": 2.578, "PBEsol": 2.447, "RPBE": 2.279}, "work_of_separation_J_m2": {"r²SCAN": 5.22, "PBEsol": 5.45, "RPBE": 4.56}, "agreement": "The methods agree on the sign of the boundary's energy, and span 12% of r²SCAN's value. The methods agree on the sign of the work of separation, and span 17% of r²SCAN's value.", "r²SCAN_form": {"about": "A bond joins atoms within 3.83 Å. An atom is disturbed if its nearest shells, of twelve or more atoms, lie, as a root mean square, over a tenth of the shortest bond from their places in either grain. A hole's radius is the distance from its middle to the nearest nucleus. Counts are for one boundary.", "excess_volume_A3_per_A2": 0.26, "repeat_in_coincidence_cells": 1, "repeat's_area_A2": 23.6, "the_boundary's_plane_is": "no mirror or glide plane", "disturbed_atoms_per_nm2": 25.5, "net_bonds_missing_per_nm2": 8.5, "bonds_cut_in_separation_per_nm2": 59.4, "shortest_distances_A": {"bicrystal": {"W–W": 2.57}, "bulk": {"W–W": 2.74}}, "roomiest_hole's_radius_A": {"bicrystal": 2.06, "bulk": 1.77}}, "r²SCAN_sites": {"about": "The 4 most disturbed of the boundary's unlike sites, and then the bulk's.", "columns": ["element", "height_over_the_boundary_A", "in_each_repeat", "bonds", "shortest_bond_A", "mean_bond_A", "voronoi_volume_A3", "bader_charge_e"], "rows": [["W", 0.64, 2, 12, 2.57, 2.86, 16.1, -0.1], ["W", 1.0, 2, 15, 2.67, 3.09, 18.1, 0.07], ["W", 1.9, 2, 13, 2.57, 2.92, 15.8, -0.09], ["W", 2.47, 2, 14, 2.72, 2.97, 16.9, 0.06], ["W", "bulk", null, 14, 2.74, 2.93, 15.9, 0.0]]}, "r²SCAN_other_forms": [{"repeat_in_coincidence_cells": 4, "boundary_energy_J_m2": 2.583, "excess_volume_A3_per_A2": 0.27}, {"repeat_in_coincidence_cells": 2, "boundary_energy_J_m2": 2.587, "excess_volume_A3_per_A2": 0.27}], "r²SCAN_structure": {"about": "The relaxed bicrystal, in Cartesian Å. One boundary lies at z = 13.10, and the other at about 0.", "cell": [[4.482, 0.0, 0.0], [0.0, 5.255, 0.0], [0.0, 0.0, 26.196]], "atoms": ["W 0.11 1.09 0.64", "W 2.34 4.92 1.00", "W 0.15 3.47 1.90", "W 2.39 2.03 2.47", "W 0.14 0.60 3.19", "W 2.39 4.41 3.82", "W 0.15 2.99 4.54", "W 2.39 1.55 5.19", "W 0.15 0.12 5.87", "W 2.39 3.94 6.55", "W 0.15 2.51 7.23", "W 2.39 1.07 7.91", "W 0.15 4.89 8.56", "W 2.39 3.47 9.27", "W 0.14 2.03 9.91", "W 2.39 0.60 10.63", "W 0.15 4.41 11.19", "W 2.34 2.96 12.10", "W 0.11 1.54 12.46", "W 4.38 4.17 13.74", "W 2.14 0.33 14.10", "W 4.33 1.78 15.00", "W 2.09 3.22 15.57", "W 4.34 4.66 16.29", "W 2.09 0.84 16.92", "W 4.33 2.26 17.64", "W 2.09 3.70 18.29", "W 4.33 5.14 18.97", "W 2.09 1.31 19.65", "W 4.33 2.75 20.33", "W 2.09 4.18 21.00", "W 4.33 0.36 21.65", "W 2.09 1.79 22.37", "W 4.34 3.22 23.00", "W 2.09 4.66 23.72", "W 4.33 0.85 24.29", "W 2.14 2.29 25.20", "W 4.38 3.71 25.56"]}, "run_times": ["search for the boundary's low forms, on the learned potential NEP89 (in LAMMPS) and the learned potential PET-MAD, 2 runs: 706 to 1,205 s each on 16 vCPUs (AMD EPYC).", "r²SCAN relaxation of the bulk, in our DFT code (1 atoms): 18 s on 16 vCPUs (AMD EPYC).", "r²SCAN relaxation of one form of the boundary, with single points of it and of the perfect crystal, in our DFT code, 3 runs (38 to 76 atoms): 108 to 173 s each on 16 vCPUs (AMD EPYC).", "r²SCAN relaxation of one form of the boundary, with single points of it and of the perfect crystal, in our DFT code (152 atoms): 358 s on 32 vCPUs (AMD EPYC).", "search for the boundary's lowest vacancy and self-interstitial, on the search's potentials (152 atoms): 88 s on 16 vCPUs (AMD EPYC).", "r²SCAN relaxation of the boundary's supercell, in our DFT code, 2 runs (152 atoms): 148 to 251 s each on 16 vCPUs (AMD EPYC).", "search for the weakest cut, on the learned potential PET-MAD (38 atoms): 60 s on 16 vCPUs (AMD EPYC).", "r²SCAN relaxation and single point of the cleaved cell, in our DFT code (38 atoms): 257 s on 16 vCPUs (AMD EPYC).", "r²SCAN single points of the bicrystal and the perfect crystal, in our DFT code, 2 runs (38 to 76 atoms): 302 to 1,102 s each on 16 vCPUs (AMD EPYC).", "PBEsol relaxation of the bulk, in our DFT code (1 atoms): 13 s on 16 vCPUs (AMD EPYC).", "PBEsol single points of the bicrystal and the perfect crystal, in our DFT code (38 atoms): 111 s on 16 vCPUs (AMD EPYC).", "PBEsol single point of the cleaved cell, in our DFT code (38 atoms): 114 s on 16 vCPUs (AMD EPYC).", "RPBE relaxation of the bulk, in our DFT code (1 atoms): 14 s on 16 vCPUs (AMD EPYC).", "RPBE single points of the bicrystal and the perfect crystal, in our DFT code (38 atoms): 115 s on 16 vCPUs (AMD EPYC).", "RPBE single point of the cleaved cell, in our DFT code (38 atoms): 116 s on 16 vCPUs (AMD EPYC).", "r²SCAN single points of the bicrystal and the perfect crystal, in our DFT code (152 atoms): 1,077 s on 32 vCPUs (AMD EPYC)."]}